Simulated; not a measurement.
{"formula": "C7H10O5", "space_group": "P2_1", "property": "relaxed structure and formation energy", "method": {"name": "r²SCAN+rVV10", "program": "dft", "known_error": "On molecular and organic crystals with hydrogen in our tests, none with a Hubbard U, it put 14 formation energies 0.1 eV per atom below their measured enthalpies, and made volumes 5% too small, on average. Its competing phases and elements may have used any of our builds. Put on one zero, their energies agreed within 0.13 meV per atom in nine of ten, but about one magnetic run in fifty ended in another state."}, "notes": ["The hull is built from a list of measured and predicted phases of these elements, in the same method. Most of those were relaxed by a learned potential and then loosely by DFT, which in a few left the potential's cell as it was.", "The formation energy leaves out zero-point energy, which matters with so much hydrogen.", "The cohesive energy is relative to free atoms, and not to free molecules.", "An organic compound can lie far above the hull and still keep, since its bonds change only over high barriers.", "The groups are judged by their atoms' distances, and leave out bonds to metals.", "A label such as C1 counts that element's sites, in the structure's order.", "The formation energy is relative to graphite, H₂ molecules and O₂ molecules.", "Our list of phases has no other structure of this formula, so none was compared.", "In a crystal of molecules, the gap in r²SCAN+rVV10 was typically 35 to 45% narrower than by G₀W₀ in our tests."], "values": {"formation_energy_eV_per_atom": -0.501, "energy_above_hull_meV_per_atom": 227, "cohesive_energy_eV_per_atom": 4.66, "band_gap_eV": 4.63, "gap_is_direct": false, "least_direct_gap_eV": 4.64, "density_g_per_cm3": 1.65, "volume_Å3_per_atom": 7.95, "magnetic_order": "none", "covalent_groups_of_non_metals_per_formula_unit": {"C7H10O5": 1}, "dimensions_of_bonding": 0, "is_polar": true, "nearest_neighbours_Å": {"H–O": 0.98, "C–H": 1.09, "C–O": 1.22}, "neighbours": {"C1, C2, C3 and C4": "1 H at 1.09 to 1.10 Å, 1 O at 1.41 to 1.44 Å and 2 C at 1.50 to 1.54 Å", "C5": "2 O at 1.22 and 1.34 Å (120° apart) and 1 C at 1.50 Å", "C6": "2 H at 1.09 and 1.10 Å (109° apart), 1 O at 1.43 Å and 1 C at 1.50 Å (O–C–C 109°)", "C7": "2 H at 1.09 Å (108° apart) and 2 C at 1.50 and 1.53 Å (C–C–C 105°)", "H1, H2, H3, H4, H6, H7, H9 and H10": "1 C at 1.09 to 1.10 Å", "H5 and H8": "1 O at 0.98 Å, facing 1 O at 1.72 to 1.75 Å (O–H···O 165 to 171°)", "O1 and O2": "2 C at 1.34 to 1.44 Å (109 to 110° apart)", "O3 and O4": "1 H at 0.98 Å and 1 C at 1.41 to 1.43 Å", "O5": "1 C at 1.22 Å"}, "lowest_mixture_of_other_formulas": [{"formula": "H2O", "space_group": "R-3", "share_of_atoms": 0.682, "formation_energy_eV_per_atom": -1.067, "structure_is_from": "the Materials Project"}, {"formula": "C", "share_of_atoms": 0.318}], "energy_above_that_mixture_meV_per_atom": 227}, "measured": ["Measured at an unlisted temperature: a = 5.197 Å, b = 14.526 Å, c = 5.659 Å and β = 117.08° (Frey et al., Zeitschrift für Kristallographie - New Crystal Structures 214, 259, 1999; COD 8101488). The relaxed volume is 8.0% smaller. In the measured cell, the relaxed fractional coordinates put every atom but H within 0.27 Å of its measured place, and every H within 0.43 Å. A measured place of H is often rough, above all where it was found with X-rays, which hardly see H and put it too near the atom that it is bonded to.", "Measured: volume 8.64 Å³/atom (293 K, diffraction).", "Measured: volume 9.03 Å³/atom (100 K, diffraction)."], "structure": {"cell": {"a": 5.051, "b": 13.846, "c": 5.662, "beta": 117.93}, "sites": [["C", "2a", 0.0041, 0, 0.4096], ["C", "2a", 0.008, 0.8319, 0.3956], ["C", "2a", 0.034, 0.4728, 0.8655], ["C", "2a", 0.1671, 0.371, 0.8915], ["C", "2a", 0.1568, 0.7603, 0.0909], ["C", "2a", 0.2224, 0.0806, 0.5414], ["C", "2a", 0.2557, 0.7722, 0.3844], ["H", "2a", 0.1289, 0.2883, 0.5431], ["H", "2a", 0.1501, 0.1436, 0.4084], ["H", "2a", 0.1839, 0.522, 0.0218], ["H", "2a", 0.2153, 0.5183, 0.6053], ["H", "2a", 0.2422, 1.0073, 0.9969], ["H", "2a", 0.2908, 0.7017, 0.4799], ["H", "2a", 0.4094, 0.3725, 0.9731], ["H", "2a", 0.4034, 0.1456, 0.8858], ["H", "2a", 0.4437, 0.0579, 0.5722], ["H", "2a", 0.4669, 0.8119, 0.4773], ["O", "2a", 0.0968, 0.3089, 0.0573], ["O", "2a", 0.1175, 0.9137, 0.5669], ["O", "2a", 0.2301, 0.103, 0.7909], ["O", "2a", 0.2487, 0.967, 0.1421], ["O", "2a", 0.2733, 0.7134, -0.0173]], "relaxed_in": "r²SCAN+rVV10", "before_relaxation": {"source": "a measured one from the Crystallography Open Database", "space_group": "P2_1", "cell": {"a": 5.197, "b": 14.526, "c": 5.659, "beta": 117.08}, "sites": [["C", "2a", 0.0135, 0, 0.3847], ["C", "2a", 0.0238, 0.8393, 0.4089], ["C", "2a", 0.0308, 0.4658, 0.8844], ["C", "2a", 0.144, 0.369, 0.883], ["C", "2a", 0.1736, 0.7595, 0.1216], ["C", "2a", 0.2115, 0.0796, 0.496], ["C", "2a", 0.2597, 0.7785, 0.4099], ["H", "2a", 0.1004, 0.3056, 0.5327], ["H", "2a", 0.1469, 0.1305, 0.3716], ["H", "2a", 0.1698, 0.5034, 0.0305], ["H", "2a", 0.1747, 0.5155, 0.6253], ["H", "2a", 0.2267, 0.9798, 0.9731], ["H", "2a", 0.2726, 0.7216, 0.5044], ["H", "2a", 0.3528, 0.3695, 0.9411], ["H", "2a", 0.3546, 0.1376, 0.8263], ["H", "2a", 0.4052, 0.0627, 0.5279], ["H", "2a", 0.4451, 0.8095, 0.4937], ["O", "2a", 0.0699, 0.3051, 0.0357], ["O", "2a", 0.1319, 0.9222, 0.5579], ["O", "2a", 0.2118, 0.1059, 0.7392], ["O", "2a", 0.2419, 0.9607, 0.1152], ["O", "2a", 0.29, 0.7119, 0.0268]]}}, "notes_on_the_results": {"notes": ["DFT reaches this structure both by itself and after a learned potential has taken the relaxation's first steps. No distortion of lower symmetry was looked for, except any that an order of spins or orbitals brings, so the crystal may be unstable against one.", "Its volume ends 8% smaller than in the measured structure from which it began. The calculation leaves out thermal and zero-point expansion.", "The strongest bonds, judged by their lengths, form separate C₇H₁₀O₅ groups, and the shortest contact between those is H–O at 1.72 Å. Between atoms other than H it is O–O at 2.69 Å.", "No moments survive from a start with parallel spins.", "The band gap is indirect, from the zone-boundary point k = (0.5, 0, −0.5) to a point near k = (0.54, 0.17, −0.32). At their nearest, the two edges' k-points lie 0.27 Å⁻¹ apart. The least direct gap lies at the zone-boundary point k = (0.5, 0, −0.5). Here k is in the reciprocal axes of the conventional cell."]}, "run_times": {"relaxation_and_ground_state": ["The learned potential PET-MAD, first guess at the structure, which DFT may not use (44 atoms): 28 s on 4 vCPUs (AMD EPYC).", "r²SCAN+rVV10 single point, 2 runs (44 atoms, 24 k-points, spin-polarised): 18 to 19 s each on 16 vCPUs (Intel Xeon).", "r²SCAN+rVV10 relaxation, 3 runs (44 atoms): from 35 s (20 k-points, 18 steps) to 47 s (24 k-points, 14 steps) on 16 vCPUs (Intel Xeon), summing to 2.0 min.", "r²SCAN+rVV10 single point with band energies, 2 runs (44 atoms, 30 k-points): 16 s (bands at 38 k-points) and 37 s (bands at 81 k-points) on 16 vCPUs (Intel Xeon).", "Together these used 57 vCPU-minutes."]}}